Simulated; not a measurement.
{"formula": "Sc2Ni3Ru", "space_group": "R-3m", "property": "relaxed structure and formation energy", "method": {"name": "r²SCAN", "program": "dft", "known_error": "On alloys and other crystals with few anions or none in our tests, it missed measured formation enthalpies by 0.05 eV per atom and volumes by 1.5% on average. Its competing phases and elements may have used any of our builds. Put on one zero, their energies agreed within 0.13 meV per atom in nine of ten, but about one magnetic run in fifty ended in another state."}, "notes": ["A learned potential took the relaxation's first steps, and DFT finished it. No distortion of lower symmetry was looked for, except any that an order of spins or orbitals brings, so the crystal may be unstable against one.", "The hull is built from a list of measured and predicted phases of these elements, in the same method. Most of those were relaxed by a learned potential and then loosely by DFT, which in a few left the potential's cell as it was.", "In our tests the cohesive energies of 22 transition metals missed by 0.4 eV per atom on average, and a compound carries its elements' errors in proportion.", "The states at the Fermi level are averaged over about 0.1 eV.", "The formation energy is relative to hcp Sc (ferromagnetic in r²SCAN, unlike the real metal; the moments lower that metal by about 40 meV per Sc atom), ferromagnetic fcc Ni and hcp Ru."], "values": {"formation_energy_eV_per_atom": -0.448, "energy_above_hull_meV_per_atom": 19, "cohesive_energy_eV_per_atom": 5.17, "band_gap_eV": 0.0, "states_at_fermi_level_per_eV_per_atom": 0.87, "unenhanced_sommerfeld_coefficient_mJ_per_K2_per_mol_of_atoms": 2.04, "density_g_per_cm3": 7.22, "volume_Å3_per_atom": 14.07, "magnetic_order": "none", "dimensions_of_bonding": 3, "is_polar": false, "nearest_neighbours_Å": {"Ni–Ni": 2.42, "Ni–Ru": 2.51, "Sc–Ru": 2.85}, "neighbours": {"Sc": "3 Ru at 2.85 Å, 9 Ni (6 at 2.87 and 3 at 2.96 Å) and 4 Sc (3 at 2.99 and 1 at 3.09 Å)", "Ni": "4 Ni at 2.42 Å, 2 Ru at 2.51 Å and 6 Sc (4 at 2.87 and 2 at 2.96 Å) [icosahedron]", "Ru": "6 Ni at 2.51 Å and 6 Sc at 2.85 Å [icosahedron]"}, "lowest_mixture_of_other_formulas": [{"formula": "ScNi2", "space_group": "Fd-3m", "share_of_atoms": 0.5, "formation_energy_eV_per_atom": -0.488, "structure_is_from": "the Materials Project"}, {"formula": "ScNiRu", "space_group": "Imma", "share_of_atoms": 0.5, "formation_energy_eV_per_atom": -0.446, "structure_is_from": "Alexandria"}], "energy_above_that_mixture_meV_per_atom": 19}, "structure": {"cell": {"a": 4.842, "c": 12.473}, "sites": [["Sc", "6c", 0, 0, 0.3762], ["Ni", "9d", 0.5, 0, 0.5], ["Ru", "3a", 0, 0, 0]], "relaxed_in": "r²SCAN", "before_relaxation": {"source": "a calculated one from the Alexandria database", "space_group": "R-3m", "cell": {"a": 4.887, "c": 12.59}, "sites": [["Sc", "6c", 0, 0, 0.3759], ["Ni", "9d", 0.5, 0, 0.5], ["Ru", "3a", 0, 0, 0]]}}, "notes_on_the_results": {"notes": ["Another structure of this formula, one from Alexandria in space group P6_3/mmc, lies 15 meV per atom below the crystal. That structure has a formation energy of −0.462 eV per atom and 14.1 Å³ per atom, and is listed with 12 atoms in its primitive cell. On its own mesh of k-points, that structure's gap is zero in r²SCAN.", "No lower state came from starting with parallel or opposed spins."]}, "run_times": {"relaxation_and_ground_state": ["The learned potential PET-OMat, first guess at the structure, which DFT may not use (6 atoms): 9 s on 4 vCPUs (AMD EPYC).", "r²SCAN single point, 15 runs: from 8 s (6 atoms, 5×5×5 k-mesh, spin-polarised) to 40 s (6 atoms, 432 k-points, spin-polarised, light settings) on 4 vCPUs (Intel Xeon), summing to 4.9 min.", "r²SCAN single point, 3 runs (12 atoms, 256 k-points, spin-polarised, light settings): 17 to 22 s each on 16 vCPUs (AMD EPYC), summing to 59 s.", "r²SCAN relaxation (6 atoms, 448 k-points, 5 steps): 15 s on 4 vCPUs (Intel Xeon).", "r²SCAN relaxation (6 atoms, 10×10×10 k-mesh, 4 steps): 8 s on 16 vCPUs (AMD EPYC).", "r²SCAN single point with band energies (6 atoms, 8×8×8 k-mesh, bands at 288 k-points): 19 s on 4 vCPUs (Intel Xeon).", "Together these used 40 vCPU-minutes."]}}